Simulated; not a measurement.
{"formula": "K2Tl2MnO6", "space_group": "C2/m", "property": "electric field gradients and quadrupole couplings", "method": {"name": "r²SCAN", "program": "dft", "known_error": "In our tests on 74 crystals, none a known magnet or with a U, 83 quadrupole couplings lay typically 10% from the measured ones, but small ones can be far off, and in four salts with nearly degenerate d orbitals Fe's Mössbauer splittings were mostly 1.6 to 3 times too large."}, "notes": ["The gradients are for atoms at rest. Vzz is the tensor's principal value of largest size. A coupling is the size of eQVzz/h, for the isotope's tabulated quadrupole moment Q (Stone, IAEA, INDC(NDS)-0833, 2021). A site's number counts its element's sites in the structure's order.", "Spin–orbit coupling is left out, which can move the gradients at and beside Tl. In our tests it moved some heavy elements' by next to nothing, and Bi's in Bi₂Se₃ by over half.", "We haven't compared a gradient at Tl with measurement, so the known error doesn't cover it.", "The gradients are those of the magnetic state, whose order, uneven filling of the orbitals or slight distortion can give a site a gradient or an asymmetry that the structure's symmetry forbids. Where it makes a site's atoms differ, the largest is given. An NQR line leaves out the hyperfine field of that order, which would split it.", "The remaining notes are on the crystal's structure and ground state.", "r²SCAN can choose the wrong magnetic order, or give one to a crystal that really has none."], "caution": "Some of these results are doubtful; see the notes after them.", "structure": {"cell": {"a": 5.68, "b": 9.631, "c": 6.481, "beta": 107.31}, "sites": [["K", "4g", 0, 0.1702, 0], ["Tl", "4h", 0, 0.335, 0.5], ["Mn", "2c", 0, 0, 0.5], ["O", "4i", 0.2231, 0, 0.326], ["O", "8j", 0.2009, 0.1444, 0.6759]], "relaxed_in": "r²SCAN", "starting_structure": "a calculated one from the Alexandria database"}, "values": {"sites": {"K": {"Vzz_1e21_V_per_m2": -4.3, "asymmetry": 0.2, "isotope": "39K", "quadrupole_coupling_size_MHz": 6.27, "highest_NQR_line_MHz": 3.16}, "Tl": {"Vzz_1e21_V_per_m2": 18.2, "asymmetry": 0.09}, "Mn": {"Vzz_1e21_V_per_m2": -0.4, "asymmetry": 0.59, "Vzz_axis": "at 13° to its shortest bond (to O)", "isotope": "55Mn", "quadrupole_coupling_size_MHz": 3.21, "highest_NQR_line_MHz": 0.911}, "O1": {"Vzz_1e21_V_per_m2": 4.91, "asymmetry": 0.74, "isotope": "17O", "quadrupole_coupling_size_MHz": 3.04, "highest_NQR_line_MHz": 0.84}, "O2": {"Vzz_1e21_V_per_m2": 4.58, "asymmetry": 0.95, "isotope": "17O", "quadrupole_coupling_size_MHz": 2.84, "highest_NQR_line_MHz": 0.756}}}, "ground_state": {"method": "r²SCAN", "program": "dft", "energy_above_hull_meV_per_atom": 54, "magnetic_order": "antiferromagnetic"}, "notes_on_the_results": {"notes": ["By Löwdin's projections, Mn's d orbitals hold 4.98 electrons, and dxy + dx²−y² − (dxz + dyz)/2 − dz² is +0.01, with z along the axis of Vzz. These counts move charge from anions to cations, so they compare only between sites with like neighbours, and to about 0.03 electron. A positive imbalance makes Vzz more positive, but uneven p orbitals, which aren't counted, often outweigh it.", "Where the asymmetry is near 1, Vzz's sign and axis say little.", "The remaining notes are on the crystal's structure and ground state.", "A non-collinear magnetic order, of which none was calculated, is likely to be lower.", "Without a U, the gap in r²SCAN of a compound with moments on an open d shell can be several times too narrow."]}, "run_times": {"this_property": ["r²SCAN single point with electric field gradients (22 atoms, 120 k-points, spin-polarised): 42 s on 16 vCPUs (Intel Xeon).", "r²SCAN single point (22 atoms, 120 k-points, spin-polarised): 24 s on 16 vCPUs (AMD EPYC).", "Together these used 18 vCPU-minutes."]}}